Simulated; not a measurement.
{"formula": "BaFeC", "space_group": "P4/nmm", "property": "plasma frequency and Fermi velocity", "method": {"name": "r²SCAN+rVV10", "program": "The DFT code and BoltzTraP2 26.3.1", "known_error": "In our tests on 28 metals, its plasma frequencies missed the measured ones by 13% in the median and were mostly too high, most of all in the magnets Fe and FeSn, at 1.7 and 2.6 times the measured."}, "notes": ["BoltzTraP2 interpolated the bands from 1188 irreducible k-points. The sums over the Fermi surface are at 300 K, without spin–orbit coupling, averaged over magnetic domains. The plasma frequency is Drude's, unscreened. All electrons are taken to have one mean free path λ, which isn't calculated. Correlations that make electrons heavier are left out.", "These are the figures of the magnetic order that is given, and can change much with that order.", "The remaining notes are on the crystal's structure and ground state.", "r²SCAN puts the magnetic metals Cr, Fe and Co too low in energy beside many of their compounds, so one that has been made can seem unstable, most of all where that element is among its competing phases.", "r²SCAN+rVV10 can give a metal moments that are too large, or that the real one lacks, and can choose the wrong order."], "structure": {"origin_choice": 2, "cell": {"a": 3.575, "c": 9.526}, "sites": [["Ba", "2c", 0.25, 0.25, 0.2828], ["Fe", "2a", 0.75, 0.25, 0], ["C", "2c", 0.25, 0.25, 0.9181]], "relaxed_in": "r²SCAN+rVV10", "starting_structure": "a calculated one from the Alexandria database"}, "values": {"plasma_frequency_eV": 1.68, "rms_fermi_velocity_1e5_m_per_s": 2.0, "resistivity_times_mean_free_path_1e-16_ohm_m2": 39.9, "lowest_plasma_frequency_eV": 0.95, "highest_plasma_frequency_eV": 1.94, "resistivity_times_mean_free_path_along_best_axis_1e-16_ohm_m2": 30.5, "resistivity_times_mean_free_path_along_worst_axis_1e-16_ohm_m2": 106}, "ground_state": {"method": "r²SCAN+rVV10", "program": "dft", "energy_above_hull_meV_per_atom": 169, "magnetic_order": "antiferromagnetic"}, "notes_on_the_results": {"notes": ["The plasma frequency is 1.94 eV in the ab plane and 0.95 along c, with a root mean square of 1.68. On their own k-mesh, these sums have 0.54 states per eV and atom at the Fermi level.", "The resistivity times λ is 30.5 × 10⁻¹⁶ Ω m² in the ab plane and 106 along c, with a harmonic mean of 39.9."]}, "run_times": {"this_property": ["r²SCAN+rVV10 single point with band energies, 4 runs (6 atoms, 720 k-points, spin-polarised): from 2.5 min (bands at 320 k-points) to 4.5 min (bands at 458 k-points) on 4 vCPUs (Intel Xeon), summing to 14 min.", "r²SCAN+rVV10 single point with band energies (6 atoms, 720 k-points, bands at 1,188 k-points, spin-polarised): 71 s on 16 vCPUs (Intel Xeon).", "BoltzTraP2, band interpolation and Boltzmann transport, 3 runs (6 atoms, 12 bands): from 10 s (171 irreducible k-points) to 14 s (1,188 irreducible k-points) on 4 vCPUs (AMD EPYC), summing to 34 s.", "Together these used 78 vCPU-minutes."]}}